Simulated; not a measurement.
{"formula": "YCuIn", "space_group": "Pmma", "property": "orbital make-up of the electronic states", "method": {"name": "r²SCAN, with Löwdin's projections of the states", "program": "our DFT code", "known_error": "In our tests on 61 crystals, our DFT code and VASP agreed within 0.05 eV on a centre and 1 point on a share nine times in ten, but another choice of orbitals often changes a share by 10 to 60% of itself, and typically moves a centre by 0.1 eV, or by 0.3 for an early metal's d and 0.7 for a metal's p."}, "notes": ["Our DFT code projects the states on free atoms' orbitals, made orthogonal by Löwdin's method, and our own script averages over energy, so counts and shares are approximate.", "A shell's centre is the mean energy of the middle 80% of its filled states, over all its element's atoms, and its marks are the means around their 10% and 90% points. Its count includes its share of the bonds, so a formally empty shell has one too.", "Energies are from the Fermi level, and states are counted down to −12 eV, or −17 for Y 4d, In 5s and In 5p. A shell may have gaps between its marks, so its centre is a mean and needn't be a level. Weight in a distant band can pull a mark far out, and the centre too.", "Densities of states are of both spins, and are converged to about 5%, except beside narrow peaks and in dips. Those at the Fermi level are averaged over about 0.1 eV, so beside a steep edge they take in its tail.", "The rest of the states lies in shells that aren't named, such as most elements' outer s, or in no orbital, as between the atoms. Most metals' empty p shells aren't projected on, so their neighbours' counts and shares take in part of that weight.", "The d shell of Y is wide enough to take in part of the neighbours' states, so its weight in the filled states and at the Fermi level can be too high.", "These states are calculated without spin–orbit coupling, which would split In 5p."], "values": {"filled_shells": {"Y 4d": {"electrons_per_atom": 2.2, "centre_eV": -2.09, "lower_mark_eV": -5.3, "upper_mark_eV": -0.2}, "Cu 3d": {"electrons_per_atom": 9.7, "centre_eV": -3.35, "lower_mark_eV": -3.8, "upper_mark_eV": -2.7}, "In 5s": {"electrons_per_atom": 1.2, "centre_eV": -5.87, "lower_mark_eV": -8.1, "upper_mark_eV": -2.2}, "In 5p": {"electrons_per_atom": 2.4, "centre_eV": -2.54, "lower_mark_eV": -6.0, "upper_mark_eV": -0.5}}, "states_at_the_fermi_level_per_eV_per_atom": 0.49, "mean_states_per_eV_per_atom_in_ranges_from_the_fermi_level": {"−1.5 to 0 eV": 0.53, "−0.3 to 0 eV": 0.58, "0 to 0.3 eV": 0.46, "0 to 1.5 eV": 0.53}, "shares_at_the_fermi_level_percent": {"Y 4d": 55, "In 5p": 24, "Cu 3d": 5, "In 5s": 2, "the rest": 14}, "states_at_the_fermi_level_per_eV_per_atom_of_its_element": {"Y 4d": 0.8, "Cu 3d": 0.078, "In 5s": 0.03, "In 5p": 0.35}}, "structure": {"cell": {"a": 13.084, "b": 3.886, "c": 7.485}, "sites": [["Y", "2e", 0.25, 0, 0.1477], ["Y", "4i", 0.0454, 0, 0.7685], ["Cu", "2e", 0.25, 0, 0.5576], ["Cu", "4j", 0.0898, 0.5, 0.0562], ["In", "2f", 0.25, 0.5, 0.8087], ["In", "4j", 0.1223, 0.5, 0.4268]], "relaxed_in": "r²SCAN", "starting_structure": "a calculated one from the Alexandria database"}, "ground_state": {"method": "r²SCAN", "program": "our DFT code", "energy_above_hull_meV_per_atom": 26, "magnetic_order": "none"}, "notes_on_the_results": {"notes": ["Within 1.5 eV of the Fermi level the density of states, per eV and atom and averaged over about 0.1 eV, is highest (0.63) at +1.40 eV. Within 1.5 eV of the Fermi level it is lowest (0.41) at +1.00 eV.", "The remaining notes are on the crystal's structure and ground state.", "The crystal lies 26 meV per atom above another structure of this formula, one from the Materials Project in space group P-62m."]}, "run_times": {"this_property": ["Our DFT code, r²SCAN single point with density of states (18 atoms, 135 k-points, 765-point k-mesh for the density of states): 87 s on 16 vCPUs (Intel Xeon)."]}}